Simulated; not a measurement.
{"formula": "FeNiRh2", "space_group": "I-4m2", "property": "optical response and colour of a metal", "method": {"name": "r²SCAN", "program": "dft", "known_error": "In our tests on 21 metals, its reflectance near 633 nm missed the measured one by 4 percentage points in the median, but by 19 to 28 in copper, TiN and AuAl₂, and in an earlier test by 38 in VN."}, "notes": ["The spectrum is that of independent particles, without local fields or spin–orbit coupling. The free electrons' damping isn't calculated, but taken as 0.1 eV. The transitions between bands are smeared by 0.1 eV, and their lifetimes, which would smooth peaks and dips, are left out.", "A reflectance is a flat surface's at normal incidence, and the colour is that of its mirror reflection in daylight. They and ε are means over polarisations. The film is free-standing and has that mean ε, and the sunlight is AM1.5G. The sphere is far smaller than the wavelength, and a value for a range is a mean over photon energy.", "These are the figures of the magnetic order that is given, and can change much with that order. The plasma energy and colour can be far off if the moments are false.", "The lowest plasmon is taken as the first energy at which ε₁ rises through zero with an ε₂ under 2, or under 5 if that zero is sharp.", "The remaining notes are on the crystal's structure and ground state.", "r²SCAN puts the magnetic metals Cr, Fe and Co too low in energy beside many of their compounds, so one that has been made can seem unstable, most of all where that element is among its competing phases.", "r²SCAN can give a metal moments that are too large, or that the real one lacks, and can choose the wrong order."], "caution": "The crystal's structure or ground state is in some doubt; see the notes after the results.", "values": {"unscreened_plasma_energy_of_free_electrons_eV": 4.4, "least_unscreened_plasma_energy_over_polarisations_eV": 4.21, "polarisation_of_plasmon_and_onset": "none, as they are those of the mean ε", "lowest_plasmon_eV": null, "interband_onset_eV": null, "reflectance_percent": {"450 nm": 67, "550 nm": 70, "633 nm": 71, "650 nm": 71}, "permittivity_at_633_nm": {"ε1": -16, "ε2": 41}, "interband_ε2": {"0.5 eV": 70, "0.75 eV": 66, "1 eV": 61, "1.25 eV": 51, "1.5 eV": 53, "2 eV": 39, "3 eV": 18, "5 eV": 6.1}, "plasmonic_quality_−ε1/ε2_at_633_nm": 0.38, "colour_CIELAB": {"L*": 87, "a*": 0, "b*": 2, "C*": 2}, "sunlight_absorbed_by_an_opaque_piece_percent": 31, "daylight_through_a_10_nm_film_percent": 11, "width_of_hyperbolic_range_eV": 0.0, "absorption_of_a_small_sphere_in_water_um2_per_um3": {"400 to 700 nm": 9.3, "700 to 1350 nm": 2.6}, "mean_interband_ε2_from_800_to_2500_nm": 59}, "structure": {"cell": {"a": 3.697, "c": 7.481}, "sites": [["Fe", "2a", 0, 0, 0], ["Ni", "2c", 0, 0.5, 0.25], ["Rh", "2b", 0, 0, 0.5], ["Rh", "2d", 0, 0.5, 0.75]], "relaxed_in": "r²SCAN", "starting_structure": "a calculated one from the Alexandria database"}, "ground_state": {"method": "r²SCAN", "program": "dft", "energy_above_hull_meV_per_atom": 58, "magnetic_order": "ferromagnetic"}, "notes_on_the_results": {"notes": ["The free electrons' plasma energy is 4.40 eV (4.5 across c and 4.2 along c). The mean ε₁ first rises through zero at 0.69 eV, but with an ε₂ of 72 that is too damped to count as a plasmon. The mean ε has no plasmon up to 24 eV.", "The mean ε₂ of the transitions between bands is already over 1 at 0.3 eV, the lowest energy that is looked at, so no onset is given.", "The absorption of a small sphere of it in water has no strong, clear peak between 0.5 and 5 eV, but rises to 85 μm² per μm³ by 5 eV. The sphere's plasmon needs ε₁ near −3.5 and a small ε₂.", "From 0.59 eV to 0.78 eV, ε₁ is negative for one polarisation and positive for another. But to count as hyperbolic it has to be larger in size than ε₂ in both, and no such range is 0.05 eV wide. Within that stretch it comes nearest at 0.65 eV, where ε is −8.3 + 71i across c and 7.9 + 77i along c.", "The remaining notes are on the crystal's structure and ground state.", "The ground state leaves out spin–orbit coupling, which is strong on Rh, and can change or remove the moments, and with them the order and any gap."]}, "run_times": {"this_property": ["r²SCAN single point with independent-particle optics (4 atoms, 3,888 k-points, 972-point k-mesh for the optics, 75 bands, k·p interpolation between the k-points, spin-polarised): 3.7 min on 4 vCPUs (Intel Xeon)."]}}